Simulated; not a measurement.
{"formula": "Ba4Ge2O", "space_group": "P2_1/m", "property": "orbital make-up of the electronic states", "method": {"name": "r²SCAN, with Löwdin's projections of the states", "program": "our DFT code", "known_error": "In our tests on 61 crystals, our DFT code and VASP agreed within 0.05 eV on a centre and 1 point on a share nine times in ten, but another choice of orbitals often changes a share by 10 to 60% of itself, and typically moves a centre by 0.1 eV, or by 0.3 for an early metal's d and 0.7 for a metal's p."}, "notes": ["Our DFT code projects the states on free atoms' orbitals, made orthogonal by Löwdin's method, and our own script averages over energy, so counts and shares are approximate.", "A shell's centre is the mean energy of the middle 80% of its filled states, over all its element's atoms, and its marks are the means around their 10% and 90% points. Its count includes its share of the bonds, so a formally empty shell has one too.", "What a shell has below the lowest energy that is counted, as in the 2s bands of N, O and F, is left out, so its count can be short.", "Energies are from the Fermi level, and states are counted down to −12 eV, or −17 for Ba 5p and Ge 4s. A shell may have gaps between its marks, so its centre is a mean and needn't be a level. Weight in a distant band can pull a mark far out, and the centre too.", "Densities of states are of both spins, and are converged to about 5%, except beside narrow peaks and in dips. Those at the Fermi level are averaged over about 0.1 eV, so beside a steep edge they take in its tail.", "The rest of the states lies in shells that aren't named, such as most elements' outer s, or in no orbital, as between the atoms. Most metals' empty p shells aren't projected on, so their neighbours' counts and shares take in part of that weight.", "The empty d shell of Ba is projected on for the shares, and not for the counts.", "The d shell of Ba is wide enough to take in part of the neighbours' states, so its weight at the Fermi level can be too high.", "These states are calculated without spin–orbit coupling, which would split Ba 5p."], "caution": "The crystal's structure or ground state is in some doubt; see the notes after the results.", "values": {"filled_shells": {"Ba 5p": {"electrons_per_atom": 5.9, "centre_eV": -14.21, "lower_mark_eV": -14.7, "upper_mark_eV": -13.6}, "Ge 4s": {"electrons_per_atom": 1.7, "centre_eV": -7.68, "lower_mark_eV": -8.8, "upper_mark_eV": -6.4}, "Ge 4p": {"electrons_per_atom": 3.8, "centre_eV": -1.45, "lower_mark_eV": -2.8, "upper_mark_eV": -0.6}, "O 2p": {"electrons_per_atom": 5.2, "centre_eV": -4.04, "lower_mark_eV": -4.1, "upper_mark_eV": -3.9}}, "states_at_the_fermi_level_per_eV_per_atom": 0.17, "mean_states_per_eV_per_atom_in_ranges_from_the_fermi_level": {"−1.5 to 0 eV": 0.49, "−0.3 to 0 eV": 0.13, "0 to 0.3 eV": 0.3, "0 to 1.5 eV": 0.75}, "shares_at_the_fermi_level_percent": {"Ba 5d": 53, "Ge 4p": 20, "Ge 4s": 2, "O 2p": 1, "the rest": 24}, "states_at_the_fermi_level_per_eV_per_atom_of_its_element": {"Ba 5d": 0.15, "Ge 4s": 0.01, "Ge 4p": 0.12, "O 2p": 0.012}}, "structure": {"cell": {"a": 7.909, "b": 7.438, "c": 8.542, "beta": 103.99}, "sites": [["Ba", "2e", 0.0587, 0.25, 0.3841], ["Ba", "2e", 0.5886, 0.25, 0.465], ["Ba", "4f", 0.2726, 0.501, 0.0637], ["Ge", "2e", 0.0084, 0.25, 0.7674], ["Ge", "2e", 0.3407, 0.25, 0.7454], ["O", "2e", 0.3155, 0.25, 0.259]], "relaxed_in": "r²SCAN", "starting_structure": "a calculated one from the Alexandria database"}, "ground_state": {"method": "r²SCAN", "program": "our DFT code", "energy_above_hull_meV_per_atom": 106, "magnetic_order": "none"}, "notes_on_the_results": {"notes": ["Within 1.5 eV of the Fermi level the density of states, per eV and atom and averaged over about 0.1 eV, is highest (1.23) at +1.15 eV. Within 1.5 eV of the Fermi level it is lowest (0.12) at −0.10 eV.", "The remaining notes are on the crystal's structure and ground state.", "The ground state's bands, in r²SCAN, touch or overlap only slightly, and that functional can close a real gap."]}, "run_times": {"this_property": ["Our DFT code, r²SCAN single point with density of states, 2 runs (14 atoms, 5×5×5 k-mesh, 648-point k-mesh for the density of states): 74 to 78 s each on 16 vCPUs (AMD EPYC).", "Of these, the runs added for the analysis of the shells (methods run: r²SCAN) used 20 vCPU-minutes.", "Of these, the runs added for the analysis of the Fermi level (methods run: r²SCAN) used 21 vCPU-minutes.", "A calculation may also rest on runs that weren't added for it."]}}